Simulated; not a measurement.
{"formula": "MgZrO3", "space_group": "R3c", "property": "Seebeck coefficient against doping and temperature", "of": {"carriers": "holes"}, "method": {"name": "Boltzmann equation at a constant relaxation time, on r²SCAN's bands with spin–orbit coupling", "program": "The DFT code and BoltzTraP2 26.3.1", "known_error": "In our only tests with gaps over 1 eV in r²SCAN, on three oxides and TiCoSb, whose gaps reach 2.2 eV, it fell short of all 14 measured coefficients, typically by a third."}, "notes": ["BoltzTraP2 interpolated the bands from 201 k-points that symmetry leaves distinct, and misses further points near the edges by about 1 meV.", "Each mass is that of one parabolic band with as many holes and the same conductivity or Seebeck coefficient.", "The values without an axis are for grains of all orientations side by side.", "While one sign of carrier conducts, the coefficient depends on how the relaxation time changes with energy, and not on its length. The second set of values has scattering in proportion to the density of states, which in doped crystals missed measurements by more, nearly always falling short, and sometimes had the wrong sign.", "Doping only moves the Fermi level in the static crystal's bands, which is crude at 10²¹ per cm³. Phonon drag and polarons are left out, and whether the crystal can be so doped or so heated isn't calculated.", "The remaining notes are on the crystal's structure and ground state.", "The gap in r²SCAN is typically 20 to 30% too narrow, by our tests."], "caution": "Some of these results are doubtful; see the notes after them.", "values": {"net_doping_per_cm3": [1e+18, 1e+19, 1e+20, 1e+21], "seebeck_coefficient_microvolt_per_K": {"300 K": [853, 655, 456, 258], "600 K": [898, 700, 502, 303], "900 K": [924, 725, 527, 328]}, "seebeck_coefficient_with_scattering_by_density_of_states_microvolt_per_K": {"300 K": [816, 618, 420, 229], "600 K": [888, 690, 492, 295], "900 K": [925, 727, 529, 331]}, "seebeck_coefficient_by_axis_microvolt_per_K": {"a": {"300 K": [848, 650, 451, 255], "600 K": [901, 703, 504, 306], "900 K": [928, 729, 531, 332]}, "c": {"300 K": [860, 661, 463, 263], "600 K": [896, 697, 499, 299], "900 K": [918, 720, 522, 322]}}, "conductivity_over_relaxation_time_1e18_per_ohm_m_s": {"300 K": [0.0051, 0.051, 0.51, 5.0], "600 K": [0.0039, 0.039, 0.38, 3.8], "900 K": [0.0031, 0.031, 0.31, 3.0]}, "conductivity_over_relaxation_time_by_axis_1e18_per_ohm_m_s": {"a": {"300 K": [0.0043, 0.043, 0.43, 4.2], "600 K": [0.0032, 0.032, 0.32, 3.2], "900 K": [0.0026, 0.026, 0.26, 2.6]}, "c": {"300 K": [0.0067, 0.067, 0.67, 6.6], "600 K": [0.0051, 0.051, 0.51, 5.0], "900 K": [0.004, 0.04, 0.4, 3.9]}}, "fermi_level_below_the_valence_band_top_eV": {"300 K": [-0.2, -0.14, -0.08, -0.01], "600 K": [-0.45, -0.33, -0.21, -0.08], "900 K": [-0.71, -0.53, -0.35, -0.17]}, "conductivity_mass_in_electron_masses": {"300 K": [5.5, 5.5, 5.5, 5.7], "600 K": [7.3, 7.3, 7.3, 7.5], "900 K": [9.2, 9.2, 9.2, 9.4]}, "seebeck_mass_in_electron_masses": {"300 K": [16, 16, 16, 16], "600 K": [12, 12, 11, 11], "900 K": [9.3, 9.3, 9.3, 9.1]}, "highest_power_factor_over_relaxation_time_1e10_W_per_m_K2_s": {"300 K": 33, "600 K": 35, "900 K": 32}, "doping_at_that_power_factor_per_cm3": {"300 K": 1e+21, "600 K": 1e+21, "900 K": 1e+21}, "seebeck_coefficient_at_that_power_factor_microvolt_per_K": {"300 K": 258, "600 K": 303, "900 K": 328}, "gap_of_these_bands_eV": 5.29}, "structure": {"cell": {"a": 5.288, "c": 14.237}, "sites": [["Mg", "6a", 0, 0, 0], ["Zr", "6a", 0, 0, 0.2119], ["O", "18b", 0.0326, 0.3642, 0.2724]], "relaxed_in": "r²SCAN", "starting_structure": "a calculated one from the Alexandria database"}, "ground_state": {"method": "r²SCAN", "program": "dft", "energy_above_hull_meV_per_atom": 48, "magnetic_order": "none"}, "notes_on_the_results": {"notes": ["The holes are so heavy that they may hop rather than move in bands, which the calculation assumes.", "The bands have a gap of 5.29 eV, against a gap of 5.31 eV without spin–orbit coupling.", "Within 0.3 eV of their top, the valence bands have maxima at a point near k = (0.3, 0.29, 0.01) (2 valleys, in one spin–orbit branch), at the zone-boundary point k = (0.5, 0, 0.5) (one valley, in one spin–orbit branch, 0.01 eV lower), at a point near k = (0.06, 0, 0.52) (2 valleys, in one spin–orbit branch, 0.02 eV lower), at a point near k = (0, 0.05, 0.52) (2 valleys, in one spin–orbit branch, 0.02 eV lower) and further off at other points. Here k is in the reciprocal axes of the conventional cell. Valleys with a barrier of under 15 meV between them count as one. Where the coupling parts the spins, a valley that is named for a point may lie beside it.", "The highest power factor is sought among the dopings of 10¹⁷ to 10²¹ per cm³ that give the coefficient the carriers' own sign, and leave the Fermi level within 0.5 eV of the gap. At 300, 600 and 900 K it is still rising at one of those limits.", "The remaining notes are on the crystal's structure and ground state.", "Learned potentials relaxed some other structures of this formula and put them higher, and DFT didn't calculate them, so one may still be lower."]}, "run_times": {"this_property": ["r²SCAN+SOC single point with band energies, 2 runs (10 atoms, 108 k-points): 10 s (bands at 44 k-points) and 22 s (bands at 184 k-points) on 16 vCPUs (AMD EPYC).", "r²SCAN+SOC single point with band energies (10 atoms, 108 k-points, bands at 5 k-points): 16 s on 4 vCPUs (AMD EPYC).", "BoltzTraP2, band interpolation and Boltzmann transport (10 atoms, 28 bands, 201 irreducible k-points): 17 s on 4 vCPUs (Intel Xeon).", "BoltzTraP2, band interpolation and search for valleys (10 atoms, 28 bands, 201 irreducible k-points): 4 s on 4 vCPUs (Intel Xeon).", "Together these used 11 vCPU-minutes."]}}